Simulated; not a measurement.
{"formula": "SiO2", "space_group": "C2/m", "property": "band gap", "method": {"name": "HSE06, without phonons or spin–orbit coupling, but for the values that name the coupling", "program": "dft"}, "notes": ["Coordinates of k are in the reciprocal axes of the conventional cell.", "The remaining notes are on the crystal's structure and ground state.", "A real form can lie above another if it is made at high pressure or temperature. DFT can also misrank two forms, as r²SCAN puts rutile above anatase, and hcp Co above bcc."], "caution": "The crystal's structure or ground state is in some doubt; see the notes after the results.", "values": {"band_gap_eV": 7.35, "gap_type": "direct", "valence_top_at": "Γ", "conduction_bottom_at": "Γ", "least_direct_gap_eV": 7.35, "band_gap_with_spin_orbit_eV": 7.35}, "measured": ["Measured on SiO2 (phase not stated): band gap 9.0 eV (300 K).", "Measured on SiO2 (hexagonal, P3121): band gap 8.9 eV (direct).", "Measured on SiO2 (quartz, P3121): band gap 9.0 eV (approximate).", "Measured on SiO2 (P42/mnm): optical gap 8.75 eV (single crystal, 290 K, optical absorption threshold)."], "structure": {"cell": {"a": 10.447, "b": 15.105, "c": 8.938, "beta": 105.59}, "sites": [["Si", "8j", 0.0976, 0.1023, 0.3108], ["Si", "8j", 0.148, 0.2557, 0.1051], ["Si", "8j", 0.1958, 0.1025, 0.6702], ["O", "4e", 0.25, 0.25, 0], ["O", "4g", 0, 0.2745, 0], ["O", "4i", 0.1197, 0, 0.2728], ["O", "4i", 0.2373, 0, 0.7037], ["O", "8j", 0.0591, 0.122, 0.7166], ["O", "8j", 0.1541, 0.163, 0.1961], ["O", "8j", 0.1761, 0.1241, 0.4886], ["O", "8j", 0.1886, 0.3358, 0.228]], "relaxed_in": "r²SCAN", "starting_structure": "a measured one from the Crystallography Open Database"}, "ground_state": {"method": "r²SCAN", "program": "dft", "energy_above_hull_meV_per_atom": 21, "band_gap_eV": 6.32, "magnetic_order": "none"}, "notes_on_the_results": {"notes": ["The valence bands are as high at the zone-boundary point k = (0, 1, 0), to within 0.01 eV.", "Spin–orbit coupling doesn't change the gap in r²SCAN on this structure, and so is taken not to change HSE06's.", "The remaining notes are on the crystal's structure and ground state.", "The crystal lies 21 meV per atom above another structure of this formula, a measured one (COD 9005017) in space group P3_221."], "on_the_method": {"known_error": "In our tests on 19 crystals other than halides to which it gave over 6 eV, HSE06 missed the measured gap, mostly an edge of absorption, by 0.65 eV on average, and was usually too narrow."}}, "run_times": {"this_property": ["HSE06 single point with band energies (36 atoms, 8 k-points, bands at 3 k-points): 30 s on 16 vCPUs (AMD EPYC).", "r²SCAN+SOC single point with band energies (36 atoms, 18 k-points, with a search for the band edges over many further k-points): 30 s on 16 vCPUs (AMD EPYC).", "Together these used 16 vCPU-minutes.", "Of these, the runs added for a study of the band edges with spin–orbit coupling (methods run: r²SCAN+SOC) used 8.0 vCPU-minutes.", "A calculation may also rest on runs that weren't added for it."]}}